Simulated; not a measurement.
{"material": "LaPt₂ on CdZnTe₂(001)", "family": "metallic compounds on III–V and II–VI semiconductors", "design": {"semiconductor": "CdZnTe2", "face": "(001)", "contact": "LaPt2"}, "name": "LaPt₂ on CdZnTe₂(001)", "semiconductor": "CdZnTe2", "semiconductor_face": "(001)", "contact": "LaPt2", "contact_structure": "relaxed from COD 1523578", "contact_space_group": "Fd-3m", "spin": "none, so any magnetic order is left out", "terminating_element": null, "segregated_element": null, "method": "Periodic cells of alternating semiconductor and contact, each with two interfaces and its own orientation of the contact, which takes the strain. The learned potential PET-MAD chose each cell's endings and arrangement. Our DFT code then relaxed all but the semiconductor's middle in r²SCAN (PAW, 480 eV). A barrier joins r²SCAN's Fermi level to the bulk's HSE06 band edges through the electrostatic potential in that middle, with spin–orbit coupling in the valence edge. It and the interface energy are means of the cell's two interfaces. The interface energy is against the bulk semiconductor and the strained contact, whose strain energy is the learned potential's, at the chemical potentials given, which are in the middle of any range that is left free, and against the pure element for any added atoms. That with no reservoir has each cell at the potentials that favour it least, of those that the two crystals allow with the difference between the two mixed elements held as given. A relaxation has settled once its forces are under 0.12 eV/Å and the next step promises under 0.03 eV, or once they are under 0.35 eV/Å and two steps have gained under 0.03 eV.", "check_against_measurements": {"summary": "This method failed its comparison with measurements on such contacts. Against 47 published barriers of cleanly laid contacts on III–V crystals, nearly all pure metals and two on an antimony-covered face, it was 0.30 eV off (root mean square), and 0.19 eV too low on average. The difference between two contacts on one crystal was 0.22 eV off, which is worse than the 0.17 eV of predicting none, though the difference between two semiconductors under one metal did beat that. These compounds, the ordered alloys and interface energies are unchecked. So these values are this method's, and aren't known to be a real contact's.", "properties": {}}, "notes": ["every interface is clean and at 0 K; the search lets the outer 3 to 4 Å of each crystal mix, which for a reactive metal can take up most or all of the contact, as that may be only 11 Å thick", "the search is short and can miss the lowest arrangement, and the barriers have no image lowering or band bending", "the k-mesh is shifted to leave out the zone's centre, so states at a band's very edge aren't sampled; a negative barrier means that the Fermi level lies in the band, and its size is rough", "VASP supplied the band edges' small steps from the k-mesh to the true extrema, and the spin–orbit shift", "the two mixed elements' chemical potentials differ as the energies of formation of CdTe and ZnTe do, or as nearly as the contact allows", "CdZnTe₂ is an ordered crystal, which stands for the alloy with equal parts", "a parent compound's calculated gap is 0.2 to 0.4 eV too narrow, so this crystal's is probably narrower than the real alloy's", "the comparison with measurements above has no II–VI crystal; in a separate one, electron barriers on ZnS, ZnTe and CdTe were nearly 0.4 eV too low"], "caution": "Some of these results are doubtful; see the notes after them.", "electron_barrier_eV": 0.2, "hole_barrier_eV": 1.28, "hse06_band_gap_eV": 1.48, "interface_energy_J_per_m2": -0.13, "interface_energy_with_no_reservoir_J_per_m2": 0.67, "values_are": "means over the cells", "cells_without_a_result": 0, "barrier_standard_error_eV": 0.11, "barrier_standard_error_is": "from the difference between a cell's two interfaces", "chemical_potentials_against_the_elements_eV": {"Cd": -0.56, "Zn": -0.56, "Te": -0.56, "La": -1.74, "Pt": -0.87}, "cells": [{"contact_face": "(110)", "contact_strains_percent": [-1.1, -6.7], "area_angstrom2": 119.8, "formula": "Cd23La32Pt53Te55Zn24", "electron_barrier_eV": 0.14, "hole_barrier_eV": 1.34, "interface_energy_J_per_m2": -0.03, "rough_electron_barriers_at_the_semiconductors_upper_and_lower_faces_from_the_field_in_its_middle_eV": [0.35, -0.08], "depth_of_the_deepest_atom_whose_bonding_differs_from_the_bulks_angstrom": 3.5, "k_mesh": [4, 2, 1], "largest_force_eV_per_angstrom": 0.04, "relaxation_settled": true, "thickest_mixed_layer_angstrom": 3.8, "contact_atoms": 85, "contact_atoms_over_3.6_angstrom_from_the_semiconductors": 57, "structure_from_the_learned_potential": {"lattice_angstrom": [[8.936, 0.0, 0.0], [0.0, 13.403, 0.0], [-1.151, -4.027, 43.175]], "species": ["Pt", "La", "La", "Pt", "Pt", "Pt", "Pt", "Pt", "La", "La", "La", "La", "Pt", "Pt", "Pt", "Pt", "Pt", "Pt", "Pt", "Pt", "La", "Pt", "La", "La", "Pt", "Pt", "La", "La", "Te", "Te", "Te", "La", "Te", "Te", "Te", "La", "Cd", "Cd", "Cd", "Cd", "Cd", "Te", "Te", "Te", "Te", "Te", "Te", "Zn", "Zn", "Zn", "Zn", "Zn", "Zn", "Te", "Te", "Te", "Te", "Te", "Te", "Cd", "Cd", "Cd", "Cd", "Cd", "Cd", "Te", "Te", "Te", "Te", "Te", "Te", "Zn", "Zn", "Zn", "Zn", "Zn", "Zn", "Te", "Te", "Te", "Te", "Te", "Te", "Cd", "Cd", "Cd", "Cd", "Cd", "Cd", "Te", "Te", "Te", "Te", "Te", "Te", "Zn", "Zn", "Zn", "Zn", "Zn", "Zn", "Te", "Te", "Te", "Te", "Te", "Te", "Cd", "Cd", "Cd", "Cd", "Cd", "Cd", "Te", "Te", "Te", "Te", "Te", "Te", "Zn", "Zn", "Zn", "Zn", "Zn", "Te", "Te", "La", "Te", "Te", "Te", "Te", "Te", "La", "La", "La", "La", "Pt", "La", "Pt", "Pt", "La", "Pt", "Pt", "Pt", "Pt", "Zn", "Pt", "Pt", "Pt", "Pt", "Pt", "Pt", "La", "La", "La", "La", "Pt", "La", "La", "Pt", "Pt", "Pt", "Pt", "Pt", "Pt", "Pt", "Pt", "Pt", "Pt", "Pt", "Pt", "Pt", "Pt", "Pt", "Pt", "La", "La", "La", "La", "La", "La", "Pt", "Pt", "Pt", "Pt", "Pt", "Pt"], "cartesian_positions_angstrom": [[1.227, 3.256, -18.446], [4.507, 3.783, -18.476], [4.386, 7.248, -18.51], [7.203, 7.856, -18.72], [5.812, 10.13, -18.334], [4.309, 12.326, -18.322], [8.678, 5.589, -18.468], [2.739, 1.089, -18.265], [1.086, 8.215, -18.28], [7.171, 13.104, -18.176], [1.412, 11.739, -18.08], [7.816, 3.467, -16.653], [8.056, 10.228, -16.945], [0.478, 0.947, -16.749], [5.012, 1.305, -16.852], [1.923, 5.33, -16.857], [3.63, 10.112, -16.837], [6.958, 6.272, -16.5], [4.502, 5.324, -16.002], [3.093, 7.603, -15.98], [2.522, 2.767, -15.616], [1.293, 9.614, -15.583], [5.906, 8.653, -15.506], [4.411, 12.422, -15.267], [7.303, 0.808, -15.121], [5.497, 3.046, -14.938], [0.43, 6.723, -14.654], [8.808, 11.707, -14.386], [6.876, 4.725, -13.116], [2.704, 9.007, -13.148], [2.299, 0.085, -12.877], [8.621, 2.07, -12.806], [7.449, 8.955, -12.711], [6.388, 13.097, -12.617], [2.108, 4.39, -12.574], [4.664, 2.4, -12.409], [2.314, 11.018, -11.159], [2.239, 7.035, -11.124], [6.736, 6.764, -11.026], [6.764, 10.899, -10.777], [2.089, 2.8, -10.082], [8.498, 2.203, -9.394], [4.467, 6.721, -9.384], [0.061, 6.699, -9.329], [0.157, 11.174, -9.291], [4.439, 11.134, -9.29], [4.608, 2.263, -9.215], [0.003, 0.023, -7.839], [8.914, 4.457, -7.848], [8.948, 8.924, -7.814], [4.466, 13.364, -7.786], [4.484, 4.555, -7.784], [4.464, 8.907, -7.808], [6.702, 0.0, -6.376], [6.702, 4.468, -6.376], [6.702, 8.936, -6.376], [2.234, 13.403, -6.376], [2.234, 4.468, -6.376], [2.234, 8.936, -6.376], [6.702, 11.169, -4.653], [6.702, 2.234, -4.653], [6.702, 6.702, -4.653], [2.234, 11.169, -4.653], [2.234, 2.234, -4.653], [2.234, 6.702, -4.653], [0.0, 11.169, -2.929], [8.936, 2.234, -2.929], [0.0, 6.702, -2.929], [4.468, 11.169, -2.929], [4.468, 2.234, -2.929], [4.468, 6.702, -2.929], [0.0, 0.0, -1.464], [8.936, 4.468, -1.464], [8.936, 8.936, -1.464], [4.468, 13.403, -1.464], [4.468, 4.468, -1.464], [4.468, 8.936, -1.464], [6.702, 0.0, 0.0], [6.702, 4.468, 0.0], [6.702, 8.936, 0.0], [2.234, 13.403, 0.0], [2.234, 4.468, 0.0], [2.234, 8.936, 0.0], [6.702, 11.169, 1.724], [6.702, 2.234, 1.724], [6.702, 6.702, 1.724], [2.234, 11.169, 1.724], [2.234, 2.234, 1.724], [2.234, 6.702, 1.724], [0.0, 11.169, 3.447], [8.936, 2.234, 3.447], [0.0, 6.702, 3.447], [4.468, 11.169, 3.447], [4.468, 2.234, 3.447], [4.468, 6.702, 3.447], [0.0, 0.0, 4.912], [8.936, 4.468, 4.912], [8.936, 8.936, 4.912], [4.468, 13.403, 4.912], [4.468, 4.468, 4.912], [4.468, 8.936, 4.912], [6.702, 0.0, 6.376], [6.702, 4.468, 6.376], [6.702, 8.936, 6.376], [2.234, 13.403, 6.376], [2.234, 4.468, 6.376], [2.234, 8.936, 6.376], [6.578, 11.173, 8.067], [6.567, 2.246, 8.14], [6.95, 6.705, 8.081], [2.186, 11.176, 8.044], [2.355, 2.242, 8.191], [2.221, 6.692, 8.034], [4.558, 6.406, 9.552], [8.86, 11.528, 9.683], [4.353, 10.846, 9.79], [8.894, 2.335, 9.794], [4.497, 2.0, 10.047], [0.176, 6.912, 9.973], [4.524, 8.489, 10.995], [8.751, 9.434, 11.134], [4.552, 4.365, 11.137], [0.026, 4.514, 11.225], [8.798, 0.2, 11.396], [6.675, 8.742, 12.461], [2.275, 4.492, 12.804], [3.982, 11.247, 12.913], [6.739, 4.577, 12.926], [2.049, 0.337, 12.997], [6.909, 13.355, 13.294], [3.415, 7.916, 13.387], [0.847, 10.234, 13.491], [0.306, 7.02, 13.907], [4.562, 2.181, 13.828], [0.208, 2.545, 14.494], [6.883, 10.487, 15.112], [3.973, 9.678, 15.31], [5.122, 6.349, 15.575], [4.498, 12.34, 15.85], [2.738, 3.973, 15.882], [1.462, 12.061, 16.038], [0.316, 5.479, 16.254], [6.143, 1.088, 16.224], [7.81, 7.896, 16.408], [3.341, 1.343, 16.339], [2.034, 8.79, 16.796], [7.718, 3.297, 16.724], [2.689, 6.344, 17.189], [0.745, 1.234, 17.15], [8.317, 10.28, 17.592], [3.937, 10.6, 17.778], [7.054, 5.631, 17.852], [5.049, 3.252, 17.895], [6.288, 12.416, 18.467], [1.236, 3.748, 18.535], [5.963, 8.75, 18.752], [7.568, 1.568, 18.812], [0.244, 7.366, 18.983], [3.038, 0.114, 19.004], [4.652, 6.005, 18.983], [1.606, 10.439, 19.057], [0.151, 12.655, 19.011], [3.081, 8.213, 19.173], [8.251, 10.456, 20.441], [2.379, 5.915, 20.468], [5.371, 1.51, 20.373], [3.831, 10.462, 20.499], [6.775, 5.962, 20.53], [0.71, 1.438, 20.537], [4.506, 12.666, 21.803], [7.612, 8.238, 21.86], [1.557, 3.732, 21.976], [6.044, 10.393, 21.914], [0.144, 5.997, 21.94], [3.052, 1.503, 21.794], [7.303, 13.071, 22.162], [1.538, 8.721, 21.955], [4.426, 4.195, 21.545], [1.555, 12.11, 21.871], [4.681, 7.671, 21.967], [7.63, 3.286, 21.533], [3.766, 10.458, 23.308], [6.839, 6.123, 23.343], [0.895, 1.443, 23.362], [8.308, 10.367, 23.406], [2.381, 5.991, 23.405], [5.319, 1.548, 23.213]]}, "structure_relaxed_in_r2scan": {"lattice_angstrom": [[8.936, 0.0, 0.0], [0.0, 13.403, 0.0], [-1.175, -4.075, 43.218]], "species": ["Pt", "La", "La", "Pt", "Pt", "Pt", "Pt", "Pt", "La", "La", "La", "La", "Pt", "Pt", "Pt", "Pt", "Pt", "Pt", "Pt", "Pt", "La", "Pt", "La", "La", "Pt", "Pt", "La", "La", "Te", "Te", "Te", "La", "Te", "Te", "Te", "La", "Cd", "Cd", "Cd", "Cd", "Cd", "Te", "Te", "Te", "Te", "Te", "Te", "Zn", "Zn", "Zn", "Zn", "Zn", "Zn", "Te", "Te", "Te", "Te", "Te", "Te", "Cd", "Cd", "Cd", "Cd", "Cd", "Cd", "Te", "Te", "Te", "Te", "Te", "Te", "Zn", "Zn", "Zn", "Zn", "Zn", "Zn", "Te", "Te", "Te", "Te", "Te", "Te", "Cd", "Cd", "Cd", "Cd", "Cd", "Cd", "Te", "Te", "Te", "Te", "Te", "Te", "Zn", "Zn", "Zn", "Zn", "Zn", "Zn", "Te", "Te", "Te", "Te", "Te", "Te", "Cd", "Cd", "Cd", "Cd", "Cd", "Cd", "Te", "Te", "Te", "Te", "Te", "Te", "Zn", "Zn", "Zn", "Zn", "Zn", "Te", "Te", "La", "Te", "Te", "Te", "Te", "Te", "La", "La", "La", "La", "Pt", "La", "Pt", "Pt", "La", "Pt", "Pt", "Pt", "Pt", "Zn", "Pt", "Pt", "Pt", "Pt", "Pt", "Pt", "La", "La", "La", "La", "Pt", "La", "La", "Pt", "Pt", "Pt", "Pt", "Pt", "Pt", "Pt", "Pt", "Pt", "Pt", "Pt", "Pt", "Pt", "Pt", "Pt", "Pt", "La", "La", "La", "La", "La", "La", "Pt", "Pt", "Pt", "Pt", "Pt", "Pt"], "cartesian_positions_angstrom": [[1.226, 3.286, -18.43], [4.445, 3.839, -18.506], [4.465, 7.287, -18.533], [7.282, 7.902, -18.749], [5.837, 10.146, -18.275], [4.298, 12.328, -18.384], [8.679, 5.602, -18.488], [2.762, 1.114, -18.272], [1.174, 8.221, -18.267], [7.185, 13.086, -18.227], [1.401, 11.739, -18.164], [7.744, 3.48, -16.711], [8.132, 10.136, -16.989], [0.501, 0.909, -16.824], [5.042, 1.316, -16.861], [1.886, 5.362, -16.83], [3.601, 10.136, -16.863], [6.946, 6.361, -16.491], [4.492, 5.209, -16.036], [3.205, 7.584, -16.011], [2.53, 2.742, -15.643], [1.326, 9.568, -15.494], [5.91, 8.695, -15.448], [4.39, 12.43, -15.333], [7.304, 0.867, -15.237], [5.536, 3.003, -14.855], [0.372, 6.714, -14.727], [8.837, 11.759, -14.511], [6.843, 4.732, -13.081], [2.812, 9.003, -13.18], [2.273, 0.135, -12.909], [8.534, 2.074, -12.901], [7.519, 8.974, -12.673], [6.401, 13.048, -12.656], [2.074, 4.36, -12.609], [4.665, 2.379, -12.43], [2.326, 11.016, -11.212], [2.226, 7.024, -11.191], [6.698, 6.808, -11.046], [6.758, 10.941, -10.787], [2.061, 2.774, -10.171], [8.478, 2.196, -9.375], [4.439, 6.711, -9.373], [0.047, 6.683, -9.342], [0.17, 11.172, -9.299], [4.428, 11.125, -9.28], [4.583, 2.24, -9.204], [0.007, 0.02, -7.86], [8.91, 4.447, -7.868], [8.947, 8.912, -7.849], [4.461, 13.345, -7.796], [4.478, 4.535, -7.808], [4.461, 8.898, -7.822], [6.702, 0.0, -6.376], [6.702, 4.468, -6.376], [6.702, 8.936, -6.376], [2.234, 13.403, -6.376], [2.234, 4.468, -6.376], [2.234, 8.936, -6.376], [6.702, 11.169, -4.653], [6.702, 2.234, -4.653], [6.702, 6.702, -4.653], [2.234, 11.169, -4.653], [2.234, 2.234, -4.653], [2.234, 6.702, -4.653], [0.0, 11.169, -2.929], [8.936, 2.234, -2.929], [0.0, 6.702, -2.929], [4.468, 11.169, -2.929], [4.468, 2.234, -2.929], [4.468, 6.702, -2.929], [0.0, 0.0, -1.464], [8.936, 4.468, -1.464], [8.936, 8.936, -1.464], [4.468, 13.403, -1.464], [4.468, 4.468, -1.464], [4.468, 8.936, -1.464], [6.702, 0.0, 0.0], [6.702, 4.468, 0.0], [6.702, 8.936, 0.0], [2.234, 13.403, 0.0], [2.234, 4.468, 0.0], [2.234, 8.936, 0.0], [6.702, 11.169, 1.724], [6.702, 2.234, 1.724], [6.702, 6.702, 1.724], [2.234, 11.169, 1.724], [2.234, 2.234, 1.724], [2.234, 6.702, 1.724], [0.0, 11.169, 3.447], [8.936, 2.234, 3.447], [0.0, 6.702, 3.447], [4.468, 11.169, 3.447], [4.468, 2.234, 3.447], [4.468, 6.702, 3.447], [0.0, 0.0, 4.912], [8.936, 4.468, 4.912], [8.936, 8.936, 4.912], [4.468, 13.403, 4.912], [4.468, 4.468, 4.912], [4.468, 8.936, 4.912], [6.702, 0.0, 6.376], [6.702, 4.468, 6.376], [6.702, 8.936, 6.376], [2.234, 13.403, 6.376], [2.234, 4.468, 6.376], [2.234, 8.936, 6.376], [6.591, 11.17, 8.086], [6.552, 2.246, 8.148], [6.94, 6.71, 8.089], [2.205, 11.175, 8.061], [2.345, 2.247, 8.201], [2.212, 6.688, 8.047], [4.555, 6.427, 9.558], [8.877, 11.542, 9.689], [4.37, 10.888, 9.804], [8.884, 2.33, 9.778], [4.485, 1.997, 10.024], [0.16, 6.917, 9.931], [4.551, 8.523, 11.008], [8.81, 9.455, 11.163], [4.55, 4.366, 11.136], [-0.005, 4.526, 11.2], [8.828, 0.207, 11.424], [6.725, 8.742, 12.44], [2.222, 4.478, 12.73], [4.106, 11.314, 12.99], [6.714, 4.59, 12.905], [2.086, 0.348, 13.012], [6.925, 13.411, 13.303], [3.467, 7.849, 13.372], [0.945, 10.23, 13.499], [0.399, 7.023, 13.997], [4.543, 2.245, 13.934], [0.169, 2.53, 14.479], [6.888, 10.464, 15.117], [3.996, 9.627, 15.292], [5.078, 6.418, 15.685], [4.514, 12.281, 15.855], [2.743, 3.934, 15.986], [1.474, 12.062, 16.064], [0.311, 5.462, 16.294], [6.147, 1.091, 16.148], [7.837, 7.91, 16.47], [3.333, 1.25, 16.412], [2.009, 8.776, 16.782], [7.71, 3.302, 16.715], [2.646, 6.341, 17.242], [0.73, 1.256, 17.16], [8.33, 10.375, 17.594], [3.91, 10.518, 17.785], [7.07, 5.612, 17.907], [5.062, 3.227, 17.922], [6.249, 12.456, 18.391], [1.22, 3.719, 18.574], [6.005, 8.799, 18.829], [7.563, 1.583, 18.817], [0.232, 7.396, 19.018], [3.023, 0.077, 19.055], [4.668, 6.018, 19.0], [1.615, 10.442, 19.124], [0.126, 12.656, 19.039], [3.088, 8.212, 19.191], [8.225, 10.422, 20.44], [2.378, 5.89, 20.48], [5.34, 1.514, 20.393], [3.856, 10.455, 20.541], [6.786, 5.964, 20.57], [0.663, 1.408, 20.623], [4.507, 12.66, 21.866], [7.597, 8.239, 21.891], [1.505, 3.713, 21.991], [6.044, 10.405, 21.977], [0.16, 6.026, 21.987], [3.04, 1.514, 21.831], [7.327, 13.092, 22.128], [1.554, 8.735, 21.968], [4.421, 4.201, 21.583], [1.552, 12.093, 21.871], [4.668, 7.663, 21.981], [7.589, 3.324, 21.594], [3.772, 10.449, 23.359], [6.831, 6.146, 23.393], [0.917, 1.451, 23.457], [8.354, 10.402, 23.364], [2.42, 5.927, 23.424], [5.321, 1.518, 23.241]]}}, {"contact_face": "(111)", "contact_strains_percent": [-3.1, -6.7], "area_angstrom2": 119.8, "formula": "Cd23La33Pt60Te54Zn23", "electron_barrier_eV": 0.26, "hole_barrier_eV": 1.22, "interface_energy_J_per_m2": -0.23, "k_mesh": [4, 2, 1], "largest_force_eV_per_angstrom": 0.057, "relaxation_settled": true, "thickest_mixed_layer_angstrom": 0.8, "contact_atoms": 93, "contact_atoms_over_3.6_angstrom_from_the_semiconductors": 73, "structure_from_the_learned_potential": {"lattice_angstrom": [[-8.936, 0.0, 0.0], [-4.468, -13.403, 0.0], [-0.738, -1.06, 43.522]], "species": ["Pt", "Pt", "Pt", "Pt", "Pt", "Pt", "Pt", "Pt", "Pt", "Pt", "Pt", "Pt", "Pt", "Pt", "Pt", "La", "La", "La", "La", "La", "La", "Te", "Te", "Te", "Te", "Te", "Te", "Cd", "Cd", "Cd", "Cd", "Cd", "Te", "Te", "Te", "Te", "Te", "Te", "Zn", "Zn", "Zn", "Zn", "Zn", "Zn", "Te", "Te", "Te", "Te", "Te", "Te", "Cd", "Cd", "Cd", "Cd", "Cd", "Cd", "Te", "Te", "Te", "Te", "Te", "Te", "Zn", "Zn", "Zn", "Zn", "Zn", "Zn", "Te", "Te", "Te", "Te", "Te", "Te", "Cd", "Cd", "Cd", "Cd", "Cd", "Cd", "Te", "Te", "Te", "Te", "Te", "Te", "Zn", "Zn", "Zn", "Zn", "Zn", "Zn", "Te", "Te", "Te", "Te", "Te", "Te", "Cd", "Cd", "Cd", "Cd", "Cd", "Cd", "Te", "Te", "Te", "Te", "Te", "Te", "Zn", "Zn", "Zn", "Zn", "Zn", "La", "Te", "Te", "Te", "Te", "Te", "Te", "La", "Pt", "La", "Pt", "Pt", "La", "Pt", "Pt", "La", "La", "La", "Pt", "Pt", "Pt", "Pt", "Pt", "Pt", "Pt", "Pt", "Pt", "Pt", "Pt", "Pt", "Pt", "Pt", "Pt", "La", "La", "La", "La", "La", "Pt", "Pt", "Pt", "Pt", "Pt", "La", "La", "La", "La", "La", "Pt", "Pt", "Pt", "Pt", "Pt", "Pt", "Pt", "Pt", "Pt", "Pt", "Pt", "Pt", "Pt", "Pt", "Pt", "La", "La", "La", "La", "La", "Pt", "Pt", "Pt", "Pt", "Pt", "La", "La", "La", "La", "La"], "cartesian_positions_angstrom": [[-8.854, -11.494, -16.892], [-8.956, -5.912, -16.828], [-4.17, -3.524, -16.351], [-4.386, -8.769, -16.471], [-8.784, -0.639, -15.856], [-11.116, -7.339, -16.318], [-6.651, -7.422, -16.365], [-6.56, -2.152, -15.883], [-6.53, -12.859, -16.545], [-2.197, -1.924, -15.352], [-11.082, -10.125, -16.369], [-6.575, -10.162, -16.429], [-10.949, -12.784, -15.88], [-6.521, -4.744, -16.533], [-2.007, -4.845, -15.18], [-4.492, -11.173, -14.407], [-4.466, -6.684, -14.356], [-8.882, -2.208, -13.371], [-8.816, -6.785, -14.131], [-8.877, -11.16, -14.142], [-4.583, -2.33, -13.603], [-11.146, -13.19, -12.93], [-6.714, -4.699, -12.819], [-11.138, -8.94, -12.892], [-2.292, 0.064, -12.651], [-6.617, -8.992, -12.741], [-2.254, -4.502, -12.537], [-11.153, -11.137, -10.91], [-6.66, -6.744, -10.835], [-11.161, -6.855, -10.868], [-6.683, -11.119, -10.797], [-2.294, -2.045, -10.395], [-4.815, -2.231, -9.471], [-8.676, -2.219, -9.511], [-8.952, -11.176, -9.206], [-8.926, -6.704, -9.224], [-4.435, -6.697, -9.2], [-4.421, -11.181, -9.214], [-8.935, -8.936, -7.779], [-8.93, -4.341, -7.862], [-4.465, -8.941, -7.777], [-4.469, -4.327, -7.846], [-4.484, -0.129, -7.844], [0.019, -0.121, -7.846], [-11.169, -8.936, -6.376], [-2.234, -4.468, -6.376], [-6.702, -8.936, -6.376], [-6.702, -4.468, -6.376], [-6.702, 0.0, -6.376], [-2.234, 0.0, -6.376], [-11.169, -11.169, -4.653], [-2.234, -6.702, -4.653], [-6.702, -11.169, -4.653], [-6.702, -6.702, -4.653], [-6.702, -2.234, -4.653], [-2.234, -2.234, -4.653], [-8.936, -11.169, -2.929], [-8.936, -6.702, -2.929], [-4.468, -11.169, -2.929], [-4.468, -6.702, -2.929], [-4.468, -2.234, -2.929], [-8.936, -2.234, -2.929], [-8.936, -8.936, -1.464], [-8.936, -4.468, -1.464], [-4.468, -8.936, -1.464], [-4.468, -4.468, -1.464], [-4.468, 0.0, -1.464], [0.0, 0.0, -1.464], [-11.169, -8.936, 0.0], [-2.234, -4.468, 0.0], [-6.702, -8.936, 0.0], [-6.702, -4.468, 0.0], [-6.702, 0.0, 0.0], [-2.234, 0.0, 0.0], [-11.169, -11.169, 1.724], [-2.234, -6.702, 1.724], [-6.702, -11.169, 1.724], [-6.702, -6.702, 1.724], [-6.702, -2.234, 1.724], [-2.234, -2.234, 1.724], [-8.936, -11.169, 3.447], [-8.936, -6.702, 3.447], [-4.468, -11.169, 3.447], [-4.468, -6.702, 3.447], [-4.468, -2.234, 3.447], [-8.936, -2.234, 3.447], [-8.936, -8.936, 4.912], [-8.936, -4.468, 4.912], [-4.468, -8.936, 4.912], [-4.468, -4.468, 4.912], [-4.468, 0.0, 4.912], [0.0, 0.0, 4.912], [-11.169, -8.936, 6.376], [-2.234, -4.468, 6.376], [-6.702, -8.936, 6.376], [-6.702, -4.468, 6.376], [-6.702, 0.0, 6.376], [-2.234, 0.0, 6.376], [-11.354, -11.163, 8.027], [-2.004, -6.699, 8.12], [-6.672, -11.157, 8.059], [-6.73, -6.702, 8.131], [-6.795, -2.232, 8.058], [-2.286, -2.232, 8.072], [-9.028, -11.319, 9.598], [-4.558, -2.331, 9.792], [-9.003, -2.22, 9.838], [-4.352, -6.712, 9.778], [-8.83, -6.898, 10.0], [-4.502, -11.077, 9.952], [-9.079, -4.563, 11.14], [-4.568, -0.061, 11.086], [-4.532, -13.408, 11.31], [-4.618, -4.554, 11.273], [-3.975, -8.835, 11.329], [-8.197, -9.995, 12.362], [-11.196, -12.998, 12.728], [-2.342, -4.359, 12.715], [-6.866, -13.224, 12.696], [-6.868, -4.207, 12.731], [-10.84, -8.428, 13.223], [-5.784, -8.225, 13.204], [-4.62, -2.235, 14.16], [-9.316, -9.768, 15.053], [-3.81, -6.247, 15.047], [-10.951, -13.336, 15.304], [-2.192, -3.738, 15.255], [-3.45, -10.651, 15.16], [-6.414, -9.623, 15.31], [-6.388, -4.481, 15.263], [-8.209, -6.938, 15.291], [-8.518, -2.151, 15.272], [-7.821, -12.348, 15.656], [-3.4, -1.794, 16.745], [-10.209, -5.749, 17.082], [-10.211, -11.141, 17.377], [-10.135, -8.418, 17.399], [-5.593, -11.151, 17.462], [-1.338, -0.403, 17.614], [-12.36, -12.684, 17.535], [-5.713, -5.822, 17.496], [-5.681, -3.05, 17.41], [-7.931, -4.451, 17.525], [-5.668, -8.47, 17.69], [-7.917, -9.841, 17.552], [-5.472, -0.415, 17.67], [-1.2, -3.042, 17.614], [-3.406, -7.14, 17.785], [-3.453, -4.342, 18.681], [-7.827, -1.772, 19.064], [-7.9, -12.445, 19.202], [-3.382, -9.883, 18.991], [-8.028, -7.094, 19.033], [-9.411, -9.816, 19.928], [-5.056, -7.054, 19.995], [-9.398, -4.399, 19.875], [-4.906, -1.834, 19.904], [-4.88, -12.449, 19.942], [-11.012, -7.086, 20.501], [-6.368, -4.436, 20.628], [-1.942, -1.788, 20.516], [-10.903, -12.519, 20.604], [-6.396, -9.743, 20.581], [-8.616, -11.156, 22.297], [-4.17, -8.468, 22.294], [-8.661, -5.816, 22.077], [-4.257, -3.123, 22.216], [-8.573, -0.452, 22.337], [-8.66, -8.484, 22.27], [-4.2, -5.787, 22.343], [-8.61, -3.091, 22.247], [-4.268, -0.444, 22.174], [-4.23, -11.158, 22.393], [-10.893, -9.843, 22.295], [-6.419, -7.129, 22.428], [-1.969, -4.408, 22.173], [-6.386, -1.824, 22.987], [-6.416, -12.596, 22.215], [-10.786, -6.943, 23.91], [-6.864, -4.496, 24.277], [-2.097, -1.84, 23.974], [-10.857, -12.515, 24.036], [-6.426, -9.845, 24.096], [-7.826, -12.543, 24.577], [-3.444, -9.738, 24.688], [-7.919, -7.242, 24.667], [-3.585, -4.37, 24.594], [-8.225, -1.878, 25.027], [-9.561, -9.768, 25.648], [-4.831, -7.002, 25.536], [-10.101, -4.223, 26.39], [-5.126, -1.993, 25.997], [-4.9, -12.633, 25.548]]}, "structure_relaxed_in_r2scan": {"lattice_angstrom": [[-8.936, 0.0, 0.0], [-4.468, -13.403, 0.0], [-0.722, -1.092, 43.574]], "species": ["Pt", "Pt", "Pt", "Pt", "Pt", "Pt", "Pt", "Pt", "Pt", "Pt", "Pt", "Pt", "Pt", "Pt", "Pt", "La", "La", "La", "La", "La", "La", "Te", "Te", "Te", "Te", "Te", "Te", "Cd", "Cd", "Cd", "Cd", "Cd", "Te", "Te", "Te", "Te", "Te", "Te", "Zn", "Zn", "Zn", "Zn", "Zn", "Zn", "Te", "Te", "Te", "Te", "Te", "Te", "Cd", "Cd", "Cd", "Cd", "Cd", "Cd", "Te", "Te", "Te", "Te", "Te", "Te", "Zn", "Zn", "Zn", "Zn", "Zn", "Zn", "Te", "Te", "Te", "Te", "Te", "Te", "Cd", "Cd", "Cd", "Cd", "Cd", "Cd", "Te", "Te", "Te", "Te", "Te", "Te", "Zn", "Zn", "Zn", "Zn", "Zn", "Zn", "Te", "Te", "Te", "Te", "Te", "Te", "Cd", "Cd", "Cd", "Cd", "Cd", "Cd", "Te", "Te", "Te", "Te", "Te", "Te", "Zn", "Zn", "Zn", "Zn", "Zn", "La", "Te", "Te", "Te", "Te", "Te", "Te", "La", "Pt", "La", "Pt", "Pt", "La", "Pt", "Pt", "La", "La", "La", "Pt", "Pt", "Pt", "Pt", "Pt", "Pt", "Pt", "Pt", "Pt", "Pt", "Pt", "Pt", "Pt", "Pt", "Pt", "La", "La", "La", "La", "La", "Pt", "Pt", "Pt", "Pt", "Pt", "La", "La", "La", "La", "La", "Pt", "Pt", "Pt", "Pt", "Pt", "Pt", "Pt", "Pt", "Pt", "Pt", "Pt", "Pt", "Pt", "Pt", "Pt", "La", "La", "La", "La", "La", "Pt", "Pt", "Pt", "Pt", "Pt", "La", "La", "La", "La", "La"], "cartesian_positions_angstrom": [[-8.794, -11.46, -16.805], [-8.879, -5.914, -16.724], [-4.117, -3.557, -16.278], [-4.349, -8.74, -16.507], [-8.756, -0.652, -15.981], [-11.102, -7.257, -16.39], [-6.618, -7.387, -16.484], [-6.527, -2.116, -16.008], [-6.466, -12.801, -16.619], [-2.197, -1.833, -15.438], [-11.015, -10.047, -16.375], [-6.554, -10.082, -16.542], [-10.989, -12.75, -16.122], [-6.482, -4.69, -16.63], [-1.918, -4.741, -15.19], [-4.483, -11.222, -14.493], [-4.434, -6.636, -14.428], [-8.943, -2.248, -13.541], [-8.888, -6.794, -14.076], [-8.945, -11.169, -14.088], [-4.589, -2.349, -13.715], [-11.181, -13.227, -12.91], [-6.73, -4.707, -12.863], [-11.201, -8.957, -12.884], [-2.288, 0.052, -12.663], [-6.619, -9.013, -12.775], [-2.271, -4.541, -12.487], [-11.174, -11.203, -10.921], [-6.666, -6.752, -10.883], [-11.164, -6.887, -10.853], [-6.698, -11.138, -10.826], [-2.29, -2.118, -10.501], [-4.801, -2.231, -9.456], [-8.68, -2.226, -9.495], [-8.961, -11.184, -9.21], [-8.913, -6.709, -9.222], [-4.458, -6.702, -9.2], [-4.442, -11.191, -9.213], [-8.934, -8.941, -7.794], [-8.939, -4.326, -7.872], [-4.469, -8.946, -7.793], [-4.465, -4.316, -7.853], [-4.475, -0.144, -7.852], [0.007, -0.145, -7.858], [-11.169, -8.936, -6.376], [-2.234, -4.468, -6.376], [-6.702, -8.936, -6.376], [-6.702, -4.468, -6.376], [-6.702, 0.0, -6.376], [-2.234, 0.0, -6.376], [-11.169, -11.169, -4.653], [-2.234, -6.702, -4.653], [-6.702, -11.169, -4.653], [-6.702, -6.702, -4.653], [-6.702, -2.234, -4.653], [-2.234, -2.234, -4.653], [-8.936, -11.169, -2.929], [-8.936, -6.702, -2.929], [-4.468, -11.169, -2.929], [-4.468, -6.702, -2.929], [-4.468, -2.234, -2.929], [-8.936, -2.234, -2.929], [-8.936, -8.936, -1.464], [-8.936, -4.468, -1.464], [-4.468, -8.936, -1.464], [-4.468, -4.468, -1.464], [-4.468, 0.0, -1.464], [0.0, 0.0, -1.464], [-11.169, -8.936, 0.0], [-2.234, -4.468, 0.0], [-6.702, -8.936, 0.0], [-6.702, -4.468, 0.0], [-6.702, 0.0, 0.0], [-2.234, 0.0, 0.0], [-11.169, -11.169, 1.724], [-2.234, -6.702, 1.724], [-6.702, -11.169, 1.724], [-6.702, -6.702, 1.724], [-6.702, -2.234, 1.724], [-2.234, -2.234, 1.724], [-8.936, -11.169, 3.447], [-8.936, -6.702, 3.447], [-4.468, -11.169, 3.447], [-4.468, -6.702, 3.447], [-4.468, -2.234, 3.447], [-8.936, -2.234, 3.447], [-8.936, -8.936, 4.912], [-8.936, -4.468, 4.912], [-4.468, -8.936, 4.912], [-4.468, -4.468, 4.912], [-4.468, 0.0, 4.912], [0.0, 0.0, 4.912], [-11.169, -8.936, 6.376], [-2.234, -4.468, 6.376], [-6.702, -8.936, 6.376], [-6.702, -4.468, 6.376], [-6.702, 0.0, 6.376], [-2.234, 0.0, 6.376], [-11.37, -11.166, 8.052], [-2.041, -6.692, 8.141], [-6.676, -11.159, 8.081], [-6.758, -6.696, 8.144], [-6.815, -2.23, 8.073], [-2.28, -2.231, 8.086], [-9.031, -11.307, 9.593], [-4.562, -2.312, 9.75], [-9.01, -2.188, 9.838], [-4.392, -6.662, 9.756], [-8.863, -6.872, 9.982], [-4.519, -11.022, 9.948], [-9.078, -4.54, 11.153], [-4.57, -0.065, 11.084], [-4.51, -13.354, 11.306], [-4.622, -4.505, 11.274], [-4.057, -8.738, 11.375], [-8.273, -10.062, 12.436], [-11.188, -12.972, 12.719], [-2.35, -4.36, 12.695], [-6.863, -13.262, 12.698], [-6.874, -4.155, 12.732], [-10.95, -8.488, 13.197], [-5.923, -8.168, 13.225], [-4.583, -2.252, 14.285], [-9.259, -9.783, 15.088], [-3.775, -6.287, 15.068], [-10.958, -13.407, 15.283], [-2.12, -3.802, 15.246], [-3.448, -10.736, 15.203], [-6.353, -9.625, 15.352], [-6.384, -4.48, 15.276], [-8.317, -6.868, 15.257], [-8.535, -2.176, 15.273], [-7.748, -12.352, 15.675], [-3.365, -1.867, 16.783], [-10.192, -5.775, 17.1], [-10.198, -11.152, 17.33], [-10.089, -8.441, 17.444], [-5.54, -11.171, 17.483], [-1.322, -0.42, 17.618], [-12.32, -12.726, 17.62], [-5.68, -5.872, 17.472], [-5.654, -3.096, 17.477], [-7.899, -4.491, 17.564], [-5.624, -8.525, 17.758], [-7.881, -9.895, 17.586], [-5.413, -0.442, 17.632], [-1.164, -3.07, 17.66], [-3.373, -7.189, 17.822], [-3.442, -4.384, 18.788], [-7.809, -1.788, 19.111], [-7.899, -12.479, 19.22], [-3.335, -9.918, 19.048], [-7.995, -7.123, 19.059], [-9.379, -9.847, 19.939], [-5.053, -7.06, 20.003], [-9.366, -4.456, 19.903], [-4.879, -1.815, 19.909], [-4.881, -12.455, 19.963], [-10.96, -7.118, 20.537], [-6.375, -4.434, 20.649], [-1.916, -1.801, 20.532], [-10.881, -12.544, 20.66], [-6.365, -9.765, 20.59], [-8.607, -11.139, 22.342], [-4.177, -8.471, 22.337], [-8.69, -5.804, 22.211], [-4.275, -3.124, 22.226], [-8.558, -0.454, 22.322], [-8.668, -8.475, 22.265], [-4.181, -5.792, 22.277], [-8.59, -3.097, 22.28], [-4.257, -0.447, 22.242], [-4.242, -11.163, 22.481], [-10.904, -9.862, 22.283], [-6.422, -7.108, 22.45], [-1.97, -4.388, 22.151], [-6.38, -1.809, 23.016], [-6.416, -12.606, 22.238], [-10.867, -6.98, 23.964], [-6.771, -4.496, 24.275], [-2.045, -1.834, 23.994], [-10.854, -12.535, 24.126], [-6.454, -9.808, 24.091], [-7.845, -12.541, 24.606], [-3.432, -9.731, 24.738], [-8.004, -7.207, 24.671], [-3.571, -4.388, 24.549], [-8.201, -1.869, 25.061], [-9.543, -9.782, 25.593], [-4.873, -6.99, 25.56], [-10.11, -4.282, 26.318], [-5.049, -2.022, 25.978], [-4.891, -12.561, 25.519]]}}], "notes_on_the_results": {"notes": ["in cells 1 and 2 the two interfaces together are rich in the semiconductor's anions, as the search could choose among a face's endings and add atoms; a real contact with fewer to draw on could have another barrier", "at electron barriers under 0.16 eV the Fermi level is inside r²SCAN's own conduction band, whose electrons may hold the barrier up", "in 1 of its 2 cells the two crystals have mixed, so the interface isn't abrupt: the barrier there is that of the mixed layer found, and not of the contact's own crystal and face, and the interface energy includes the heat of that reaction, as far as this thin cell and short search let it go", "the search could add or remove atoms at the chemical potentials given, as if from a reservoir, and the interface energy includes what that gained; had the two crystals been their only source, with pure elements left over or the alloy's proportions shifted, the same cells would give 0.67 J/m², or less if those elements reacted in turn", "along (001) this ordered alloy is a stack of pure planes, and the search tried only three of each face's four endings, so which parent compound's layer meets the contact, and a surplus of up to a plane, may come from that limit or from only a slight preference"]}, "run_times": ["structure search with the learned potential PET-MAD, 2 runs (187 to 193 atoms): 1,183 to 1,323 s each on 16 vCPUs (AMD EPYC).", "r²SCAN relaxation in our DFT code, 2 runs (187 to 193 atoms): 480 to 620 s each on 60 vCPUs (AMD EPYC).", "r²SCAN single point in our DFT code (187 atoms): 1,532 s on 60 vCPUs (Intel Xeon).", "r²SCAN single point in our DFT code (193 atoms): 441 s on 60 vCPUs (AMD EPYC)."]}